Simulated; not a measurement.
{"formula": "WIr", "space_group": "Pmma", "property": "Bader charges", "method": {"name": "r²SCAN, with Bader's analysis of the density", "program": "our DFT code", "known_error": "In our tests on over 100 crystals, our DFT code's and VASP's mean charges of an element differed by 0.01 e in the median, and by about 0.3 e at most, in perchlorates, where our DFT code's match a calculation with all the electrons."}, "notes": ["A Bader charge is not an oxidation state: in a salt it's usually smaller, and in an alloy it also counts how the atoms share the space.", "Our own script averages the atoms' charges, and gives any maximum of the density on a bond between two like atoms of a non-metal or metalloid to those atoms.", "Electrons between the atoms, as in an electride, count as an atom's unless the density has a maximum there.", "The values leave out spin–orbit coupling."], "structure": {"cell": {"a": 4.456, "b": 2.766, "c": 4.827}, "sites": [["W", "2e", 0.25, 0, 0.1724], ["Ir", "2f", 0.25, 0.5, 0.6768]], "relaxed_in": "r²SCAN", "starting_structure": "a measured one from the Crystallography Open Database"}, "values": {"mean_charges_e": {"W": 0.92, "Ir": -0.92}, "mean_basin_volumes_Å3": {"W": 13.0, "Ir": 16.7}}, "ground_state": {"method": "r²SCAN", "program": "our DFT code", "energy_above_hull_meV_per_atom": 0, "magnetic_order": "none"}, "run_times": {"this_property": ["Our DFT code, r²SCAN single point with Bader charges (4 atoms, 3,520 k-points): 38 s on 4 vCPUs (Intel Xeon)."]}}